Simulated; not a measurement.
{"what": "One F atom of 25 eV hits a monolayer of WS₂, along the normal, as an ion from a plasma would", "aimed_at": "a point 0.1 Å from the highest W atom", "series": "Other records change one of the energy, the projectile, the angle, the aim and the surface.", "method": "Born–Oppenheimer dynamics on r²SCAN forces from plane-wave PAW DFT in VASP, at a cutoff of 400 eV, with the PAW files S_GW, W_sv_GW and F_GW_new, the Γ point, Gaussian smearing of 0.08 eV and no dipole correction. Our script moved the atoms by velocity Verlet, with a varying time step. The slab was relaxed in r²SCAN, to forces of 0.01 eV/Å, and starts at rest, with no thermal or zero-point motion. The F arrives as a neutral atom with 25 eV far from the surface, and stands for an ion that has been neutralised on its way in. It starts spin-polarised, and the total spin is free to change. Atoms over 7.1 Å to the side of the first contact have a weak friction, which takes up what would have spread sideways, unless the projectile has touched them or they're off their sites. Spin-polarised states are tried as atoms come loose. They're also tried every 70 steps while a bond is broken. From 8 fs on, up to 32 more trials come every four steps while a recoil of B, C, N, O, S, Se, Mo or W that has been torn from its bonds has no moment, or has come back with a high spin (when a lower one is tried), and up to 20 of them every ten steps while a bond is broken and there's no spin. A torn recoil counts as loose. If a trial's state is lower, and the atom or group that gains the moment is loose, that gets the difference back as motion, having been pulled back by too high a state. Otherwise the difference is lost. Whatever comes clear of the slab is taken out of the cell, and its energy is corrected for the rest of its way by calculating it and the slab apart. The run ends 60 fs after the last atom had 1 eV or was on its way out, or at a limit of time or steps. It goes on for up to 510 fs after the hardest collision while a halogen, or a projectile heavier than He, is driven in and most of the energy is potential, since it may then rebound. If a bond has changed, or the slab has gained or lost an atom, it's then relaxed with its back held, which is a sudden quench.", "surface": "The sheet has the bulk crystal's lattice, and hangs free. For this impact it was repeated sideways, to 2.25 times the area. The cell is W₃₆S₇₂, over 313 Å², and 3.1 Å thick.", "known_errors": "This is one trajectory, and no yield or mean. The first collision changes smoothly with the aim and the energy, but what leaves and what damage stays can change wholly with a shift of a few tenths of an Å, as a real surface's vibrations would bring. The surface is undamaged, where one under a plasma is soon disordered. The electrons stay in their ground state, so an ion's neutralisation energy and any heating of the electrons are left out. Along the part of its path that lies no more than 1 Å outside the slab, Lindhard and Scharff's formula puts the projectile's loss to them at 1.3 eV (5% of its energy), which is only a rough guide for so slow an atom, and ignores the slab's gap, which should lessen it. The usual cells' sizes and frictions were tested with the learned potential NEP89 and a ZBL repulsion, on 780 impacts of Ar at 25 to 75 eV on 13 surfaces, against cells of about 800 to 1,500 atoms, which for the amorphous ones were wider but no deeper. The projectile's fate was the same in 97%, and the energy that it kept differed by a mean 0.4% of the impact's. Where either cell lost an atom off its top, both lost as many in about 70%. The counts of broken bonds differed by 28% of their mean. The sheet has no substrate, which would stiffen it, and could catch or send back what passes through. This sort of impact hasn't been checked against measurements.", "doubts": ["Some of these results are doubtful; see the notes after them."], "depths": "Depths count down from the host's top, which is the highest atom of its own elements in the slab at rest, outside any loose molecule, and are negative above that. Bonds are judged by distance.", "first_atoms_near_the_line_of_flight_in_r²SCAN": [{"atom": "S", "depth_Å": 0.0, "off_the_line_by_Å": 1.77, "bonded_to": "3 W", "its_shortest_bond_Å": 2.41, "Bader_charge_e": -0.7}, {"atom": "S", "depth_Å": 0.0, "off_the_line_by_Å": 1.8, "bonded_to": "3 W", "its_shortest_bond_Å": 2.41, "Bader_charge_e": -0.7}, {"atom": "S", "depth_Å": 0.0, "off_the_line_by_Å": 1.93, "bonded_to": "3 W", "its_shortest_bond_Å": 2.41, "Bader_charge_e": -0.7}, {"atom": "W", "depth_Å": 1.56, "off_the_line_by_Å": 0.1, "bonded_to": "6 S", "its_shortest_bond_Å": 2.41, "Bader_charge_e": 1.41}], "outcome_in_r²SCAN": "The F is reflected, and keeps 10.75 eV (43.0% of its energy). Nothing else leaves within 702 fs. No bond is left broken or new.", "the_trajectory_in_r²SCAN": {"fs": 702, "steps": 290, "the_projectile's_greatest_depth_Å": 0.29, "its_closest_approaches_Å": {"S": 1.78, "W": 1.3}, "what_came_clear": [{"what": "F", "through": "the top", "clear_after_fs": 55, "kinetic_energy_far_away_eV": 10.75, "degrees_from_the_normal": 11, "turned_by_degrees": 169, "cost_of_the_rest_of_its_way_when_taken_out_eV": 0.6}], "greatest_kinetic_energy_of_one_of_the_slab's_atoms_eV": {"S": {"in_the_trajectory": 4.41, "from_a_head-on_collision_of_two_free_atoms": 23.36}, "W": {"in_the_trajectory": 5.58, "from_a_head-on_collision_of_two_free_atoms": 8.49}}, "where_the_energy_is_at_the_end_eV": {"the_motion_of_all_that_left": 10.75, "the_motion_of_all_that_stayed": 6.3, "potential_energy": 5.17, "taken_up_by_friction": 2.8, "lost_by_the_total's_error": -0.01}, "some_steps": {"columns": ["fs", "the projectile's depth, Å", "its kinetic energy, eV", "its nearest atom, Å", "the slab's kinetic energy, eV", "the potential energy, eV"], "rows": [[0.6, -2.76, 25.54, "S 3.28", 0.0, -0.54], [4.5, -2.13, 25.63, "S 2.77", 0.0, -0.64], [8.4, -1.5, 25.31, "S 2.32", 0.0, -0.35], [12.4, -0.87, 23.1, "S 1.96", 0.02, 1.86], [16.6, -0.25, 18.61, "S 1.79", 0.39, 5.96], [22.3, 0.29, 0.36, "W 1.30", 3.92, 20.88], [25.1, 0.2, 5.05, "W 1.44", 8.16, 11.73], [31.5, -0.44, 12.13, "S 2.10", 9.95, 2.94], [37.2, -1.07, 12.2, "S 2.42", 7.78, 5.05], [42.8, -1.69, 11.9, "S 2.78", 5.91, 7.22], [48.6, -2.31, 11.59, "S 3.15", 5.06, 8.38], [54.4, -2.93, 11.37, "S 3.51", 4.83, 8.84], [95.0, null, null, null, 5.24, 9.04], [681.2, null, null, null, 4.7, 6.92]]}}, "the_hardest_collision": {"about": "The step with the greatest force on the projectile, before anything had left. Its potential energy counts from the slab at rest and the projectile far away, and is a single point in each method on r²SCAN's structures.", "fs": 22.3, "depth_Å": 0.29, "nearest_atom": "W", "distance_Å": 1.3, "r²SCAN_force_eV_per_Å": 77.3, "the_projectile's_kinetic_energy_eV": 0.36, "potential_energy_eV": {"r²SCAN": 20.88, "r²SCAN+rVV10": 20.77, "PBEsol": 19.74, "RPBE": 21.52}, "the_methods'_spread": "1.78 eV, which is 7% of the impact's energy"}, "starting_structure": {"about": "36 atoms at and beneath the first contact, relaxed in r²SCAN. All places are in Cartesian Å, with x and y from the aim, and z from the host's top. The line of flight crosses x = y = 0 at z = -1.56.", "cell": [[-9.512, 16.475, 0.0], [-9.512, -16.475, 0.0], [0.0, 0.0, 17.1]], "r²SCAN_gap_on_these_k-points_eV": 2.03, "atoms": ["S 1.49 -0.95 0.00", "S -0.09 1.80 0.00", "S -1.68 -0.95 0.00", "S 3.08 1.80 0.00", "S -0.09 -3.69 0.00", "S -3.26 1.80 0.00", "S 4.66 -0.95 0.00", "S 1.49 4.54 0.00", "S 3.08 -3.69 0.00", "S -1.68 4.54 0.00", "S -3.26 -3.69 0.00", "S -4.85 -0.95 0.00", "W -0.09 -0.03 -1.56", "W 3.08 -0.03 -1.56", "W 1.49 2.71 -1.56", "W 1.49 -2.78 -1.56", "W -1.68 2.71 -1.56", "W -1.68 -2.78 -1.56", "W -3.26 -0.03 -1.56", "W 4.66 2.71 -1.56", "W 4.66 -2.78 -1.56", "W -0.09 5.46 -1.56", "W -0.09 -5.53 -1.56", "W -4.85 2.71 -1.56", "S 1.49 -0.95 -3.13", "S -0.09 1.80 -3.13", "S -1.68 -0.95 -3.13", "S 3.08 1.80 -3.13", "S -0.09 -3.70 -3.13", "S -3.26 1.80 -3.13", "S 4.66 -0.95 -3.13", "S 1.49 4.54 -3.13", "S 3.08 -3.70 -3.13", "S -1.68 4.54 -3.13", "S -3.26 -3.70 -3.13", "S -4.85 -0.95 -3.13"]}, "notes_on_the_results": {"doubts": ["The run reached its limit of time at 702 fs, while an atom was still fast or loose or might rebound, so more might yet have happened."]}, "run_times": ["r²SCAN relaxation in VASP (108 atoms): 1,420 s on 32 vCPUs (Intel Xeon).", "single points of a free atom or molecule in VASP, in several spin states (r²SCAN) (1 atoms): 80 s on 16 vCPUs (AMD EPYC).", "a leg of a r²SCAN trajectory in VASP, 12 runs (109 atoms): 2,998 to 8,835 s each on 32 vCPUs (AMD EPYC, Intel Xeon).", "single points in VASP (r²SCAN, r²SCAN+rVV10, PBEsol, RPBE), 2 runs (108 to 109 atoms): 535 to 1,080 s each on 32 vCPUs (AMD EPYC, Intel Xeon).", "single points of a free atom or molecule in VASP, in several spin states (r²SCAN, r²SCAN+rVV10, PBEsol, RPBE) (1 atoms): 267 s on 16 vCPUs (AMD EPYC).", "r²SCAN single point in VASP, with Bader's charges by critic2 (108 atoms): 315 s on 32 vCPUs (AMD EPYC)."]}